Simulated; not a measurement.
{"formula": "SrIrO3", "space_group": "C2/c", "property": "plasma frequency and Fermi velocity", "method": {"name": "r²SCAN", "program": "The DFT code and BoltzTraP2 26.3.1", "known_error": "In our tests on 28 metals, its plasma frequencies missed the measured ones by 13% in the median and were mostly too high, most of all in the magnets Fe and FeSn, at 1.7 and 2.6 times the measured."}, "notes": ["BoltzTraP2 interpolated the bands from 1161 irreducible k-points. The sums over the Fermi surface are at 300 K, without spin–orbit coupling. The plasma frequency is Drude's, unscreened. All electrons are taken to have one mean free path λ, which isn't calculated. Correlations that make electrons heavier are left out.", "These are the figures of the magnetic order that is given, and can change much with that order.", "The remaining notes are on the crystal's structure and ground state.", "The crystal's structure is within 0.1 Å of space group R-3c.", "Without a U, r²SCAN can turn an insulating oxide or halide with moments into a metal.", "The magnetic orders were compared without spin–orbit coupling, which is strong on Ir, and can change which is lowest.", "r²SCAN can give a metal moments that are too large, or that the real one lacks, and can choose the wrong order."], "structure": {"cell": {"a": 9.409, "b": 5.671, "c": 5.496, "beta": 123.1}, "sites": [["Sr", "4e", 0, 0.2486, 0.25], ["Ir", "4c", 0.25, 0.25, 0], ["O", "4e", 0, 0.6749, 0.25], ["O", "8f", 0.2112, 0.0327, 0.679]], "relaxed_in": "r²SCAN", "starting_structure": "a calculated one from the Open Quantum Materials Database"}, "values": {"plasma_frequency_eV": 2.22, "rms_fermi_velocity_1e5_m_per_s": 2.48, "resistivity_times_mean_free_path_1e-16_ohm_m2": 26.7, "lowest_plasma_frequency_eV": 2.07, "highest_plasma_frequency_eV": 2.32, "resistivity_times_mean_free_path_along_best_axis_1e-16_ohm_m2": 24.5, "resistivity_times_mean_free_path_along_worst_axis_1e-16_ohm_m2": 30.2, "spin_polarisation_of_current_percent": -99}, "ground_state": {"method": "r²SCAN", "program": "dft", "energy_above_hull_meV_per_atom": 57, "magnetic_order": "ferromagnetic"}, "notes_on_the_results": {"notes": ["The plasma frequency is 2.32 eV at 19° from [101], 2.26 along b and 2.07 at 15° from [10−1], with a root mean square of 2.22.", "The resistivity times λ is 24.5 × 10⁻¹⁶ Ω m² at 20° from the normal to the bc plane, 26.1 along b and 30.2 at 20° from c, with a harmonic mean of 26.7.", "The mean plasma frequency is 0.19 eV for the majority spin and 2.21 eV for the minority spin, which add in squares. In these sums the two spins have 0.01 and 0.36 states per eV and atom, with root-mean-square velocities of 1.15 and 2.51 × 10⁵ m/s. With one relaxation time, the current's spin polarisation is 99%, in favour of the minority spin.", "The remaining notes are on the crystal's structure and ground state.", "The crystal lies 57 meV per atom above another structure of this formula, one built by analogy with a form of CaIrO₃, in space group Cmcm.", "Another structure of this formula, one from the Materials Project in space group C2/c, lies 21 meV per atom below the crystal.", "Spin–orbit coupling takes the ground state's largest spin moment from 0.47 to 0.17 μB."]}, "run_times": {"this_property": ["r²SCAN single point with band energies, 6 runs (10 atoms, 960 k-points, spin-polarised): from 38 s (bands at 165 k-points) to 54 s (bands at 476 k-points) on 16 vCPUs (Intel Xeon), summing to 4.6 min.", "BoltzTraP2, band interpolation and Boltzmann transport, 3 runs (10 atoms): from 5 s (8 bands, 165 irreducible k-points) to 12 s (9 bands, 1,161 irreducible k-points) on 4 vCPUs (AMD EPYC), summing to 23 s.", "Together these used 75 vCPU-minutes."]}}